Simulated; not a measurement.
{"material": "amorphous B₄₁Al₄₀Si₁₉ oxide", "family": "silicate glasses and oxynitrides", "design": {"base": "B", "second": "Si", "second_percent": 19, "third": "Al", "third_percent": 40, "fourth": null, "fourth_percent": 0, "nitrogen": 0}, "nominal_atomic_percent": {"Al": 15.41, "B": 15.8, "O": 61.46, "Si": 7.32}, "method": "One cell of this glass, which learned potentials quenched from the melt and DFT then relaxed. One cell's values scatter about the glass's. Springs kept the hot anions from pairing. So fast a quench leaves more disorder than a real glass has, and the composition may really crystallise or unmix. VASP then calculated the cells in r²SCAN+rVV10 at one k-point, without spin. A cell counts as relaxed if no force is over 0.15 eV/Å. A learned potential proposes how the ions follow a strain or a field, and directions in which it slides are pinned. That can leave one cell's modulus a fifth too high. The moduli are Voigt's averages, an upper bound. Neighbours are counted within 1.32 times the cation's usual distance to its three nearest anions, and their means are over the cations. The mean bond length averages each kind of bond's median. The formation energy is from the elements' crystals and molecules, whose runs had their own cutoff and k-meshes, with no correction. The electrons' responses are plain r²SCAN's. The spectrum is of independent electrons on a finer mesh, with the empty bands raised by HSE06's shift. Tauc's line is fitted where α is 30,000 to 200,000 per cm, and no gap is given where it ends well below the cells' lowest transitions. The index is at 633 nm, from ε∞ in a finite field, with that spectrum's dispersion.", "check_against_measurements": {"summary": "Against measurements on dense films and bulk glasses of oxides and oxynitrides, this method's mean error, and its root-mean-square error in a change, were: density 1% low and 5% (45 cases); Young's modulus 18% low and 21% (29 cases); index 1% high and 3% (34 cases); dielectric constant κ 3% low and 37% (76 cases); Tauc gap 13% low and 23% (31 cases, and 1 with no value). Over amorphous materials of all sorts, they were 1% high and 2% for 50 bond lengths, and 1% high and 13% for 53 coordination numbers. No formation energy or thermal conductivity was compared.", "properties": {"density": {"bar": "met", "least_change_taken_as_resolved": "12%"}, "Young's modulus": {"bar": "missed, with an error in a change of 21% (23% among films), against a bar of 11% and 64% for predicting no change", "least_change_taken_as_resolved": "26%"}, "refractive index": {"bar": "missed, with an error in a change of 4.1% among films, against a bar of 3.5% and 19% for predicting no change", "least_change_taken_as_resolved": "7%"}, "dielectric constant κ": {"bar": "missed, with an error in a change of 37% (45% among films), against a bar of 15% and 90% for predicting no change", "least_change_taken_as_resolved": "57%"}, "Tauc gap": {"bar": "missed, with an error in a change of 23%, against a bar of 9% and 39% for predicting no change", "least_change_taken_as_resolved": "26%"}, "mean bond length": {"bar": "missed, with an error in a change of 2.7% among films, against a bar of 2% and 22% for predicting no change", "least_change_taken_as_resolved": "4%"}, "mean coordination number": {"bar": "missed, with an error in a change of 13% (15% among films), against a bar of 10% and 69% for predicting no change", "least_change_taken_as_resolved": "17%"}}}, "atoms_in_the_cell": {"Al": 16, "B": 16, "O": 62, "Si": 7}, "density_g_per_cm3": 2.532, "youngs_modulus_gpa": 84.765, "mean_coordination": 3.846, "mean_bond_length_angstrom": 1.631, "formation_energy_ev_per_atom": -2.875, "static_dielectric_constant": 5.881, "refractive_index": 1.568, "tauc_gap_ev": 6.777, "bulk_modulus_gpa": 66.898, "shear_modulus_gpa": 32.885, "electronic_dielectric_constant": 2.429, "hse06_gap_between_levels_at_gamma_ev": 6.259, "failures": [], "structure_from_the_learned_potential": {"cubic_cell_side_angstrom": 10.576, "positions_angstrom": {"Al": [[10.004, 9.316, 2.662], [1.604, 9.973, 9.942], [7.969, 2.071, 6.345], [0.921, 0.941, 2.22], [2.571, 8.922, 2.437], [7.929, 9.634, 5.042], [9.246, 0.83, 0.491], [5.087, 6.343, 8.803], [2.874, 3.472, 6.164], [5.922, 7.785, 5.674], [2.592, 2.002, 8.438], [6.066, 4.126, 6.193], [0.57, 3.487, 3.328], [0.745, 2.783, 10.493], [9.809, 7.371, 5.116], [6.03, 1.064, 1.028]], "B": [[9.45, 7.225, 0.579], [3.198, 7.628, 6.053], [4.35, 5.587, 5.44], [4.148, 2.66, 10.5], [0.879, 1.99, 5.176], [6.554, 5.573, 2.657], [8.222, 2.975, 0.025], [1.472, 6.436, 3.323], [0.008, 1.813, 7.489], [4.362, 6.207, 1.573], [7.049, 8.307, 7.713], [8.496, 8.921, 9.649], [2.811, 4.543, 2.337], [3.49, 2.167, 2.14], [3.764, 8.259, 0.07], [8.382, 5.26, 1.159]], "O": [[6.048, 0.397, 2.602], [8.046, 3.965, 1.042], [9.298, 2.118, 7.445], [5.279, 0.177, 10.316], [2.146, 8.13, 6.691], [7.959, 0.692, 5.385], [4.886, 0.53, 4.981], [9.043, 10.021, 10.111], [2.7, 8.992, 0.56], [5.241, 5.973, 2.598], [1.128, 9.776, 2.811], [6.917, 4.668, 3.622], [7.78, 3.802, 5.757], [1.488, 3.275, 5.147], [3.406, 5.966, 8.944], [5.167, 10.549, 7.625], [4.059, 9.314, 3.139], [1.237, 4.414, 9.983], [3.194, 6.242, 5.631], [5.799, 4.735, 7.813], [9.605, 4.08, 3.82], [1.659, 5.014, 2.996], [8.807, 7.643, 10.012], [2.866, 2.469, 10.162], [4.288, 8.56, 9.391], [3.526, 1.884, 6.819], [8.495, 6.233, 5.026], [9.517, 5.842, 0.702], [4.617, 2.34, 1.22], [7.431, 8.519, 6.394], [0.926, 8.779, 8.905], [7.484, 9.05, 8.713], [7.629, 3.423, 9.345], [4.296, 8.339, 5.828], [6.378, 9.006, 4.313], [7.502, 6.101, 1.85], [5.931, 5.5, 10.105], [0.686, 1.341, 6.34], [0.52, 1.664, 3.931], [0.529, 6.729, 4.19], [5.641, 6.012, 5.472], [3.422, 5.224, 1.344], [3.188, 3.327, 2.824], [5.069, 2.989, 9.578], [10.143, 7.908, 6.727], [0.995, 6.194, 8.075], [0.823, 0.657, 0.315], [6.107, 2.276, 6.614], [4.416, 7.338, 0.807], [2.448, 3.857, 7.791], [0.775, 2.77, 1.731], [9.253, 8.849, 4.214], [7.57, 1.675, 0.536], [2.805, 1.069, 2.225], [9.942, 8.044, 1.514], [9.611, 0.377, 2.144], [4.341, 4.179, 5.482], [2.955, 0.212, 8.948], [0.831, 1.925, 8.597], [9.565, 2.466, 10.404], [2.367, 7.229, 2.746], [6.018, 7.4, 7.716]], "Si": [[0.863, 7.765, 7.652], [8.332, 4.746, 4.475], [6.218, 4.135, 9.305], [4.499, 10.183, 9.068], [2.003, 5.154, 8.798], [4.957, 1.095, 6.468], [5.284, 10.113, 3.708]]}}, "structure_relaxed_by_dft": {"cubic_cell_side_angstrom": 10.556, "positions_angstrom": {"Al": [[9.993, 9.302, 2.659], [1.592, 9.96, 9.927], [7.939, 2.077, 6.347], [0.934, 0.943, 2.215], [2.573, 8.9, 2.426], [7.92, 9.626, 5.038], [9.252, 0.836, 0.482], [5.073, 6.338, 8.785], [2.864, 3.47, 6.145], [5.922, 7.773, 5.678], [2.591, 2.004, 8.425], [6.05, 4.136, 6.166], [0.573, 3.481, 3.334], [0.758, 2.791, 10.48], [9.779, 7.359, 5.103], [6.027, 1.061, 1.027]], "B": [[9.457, 7.202, 0.583], [3.184, 7.63, 6.026], [4.335, 5.585, 5.401], [4.14, 2.654, 10.478], [0.868, 1.968, 5.168], [6.524, 5.543, 2.658], [8.206, 2.963, 0.018], [1.471, 6.418, 3.333], [10.554, 1.795, 7.491], [4.342, 6.179, 1.559], [7.038, 8.301, 7.714], [8.51, 8.909, 9.63], [2.802, 4.524, 2.329], [3.508, 2.161, 2.151], [3.753, 8.238, 0.067], [8.361, 5.241, 1.167]], "O": [[6.043, 0.408, 2.603], [8.006, 3.95, 1.041], [9.264, 2.09, 7.447], [5.262, 0.177, 10.305], [2.12, 8.135, 6.65], [7.932, 0.706, 5.369], [4.867, 0.532, 4.967], [9.078, 10.01, 10.069], [2.689, 8.982, 0.555], [5.21, 5.934, 2.595], [1.135, 9.756, 2.811], [6.893, 4.623, 3.612], [7.77, 3.8, 5.758], [1.466, 3.267, 5.143], [3.39, 5.98, 8.919], [5.168, 10.529, 7.613], [4.06, 9.284, 3.129], [1.239, 4.422, 9.967], [3.177, 6.241, 5.598], [5.778, 4.739, 7.789], [9.583, 4.061, 3.808], [1.658, 4.998, 3.002], [8.828, 7.626, 9.986], [2.854, 2.47, 10.149], [4.285, 8.537, 9.368], [3.516, 1.884, 6.809], [8.461, 6.225, 4.993], [9.503, 5.815, 0.713], [4.626, 2.338, 1.214], [7.422, 8.533, 6.396], [0.932, 8.763, 8.886], [7.46, 9.031, 8.732], [7.613, 3.42, 9.314], [4.297, 8.33, 5.826], [6.373, 8.99, 4.311], [7.481, 6.084, 1.861], [5.901, 5.486, 10.091], [0.67, 1.32, 6.332], [0.525, 1.644, 3.918], [0.53, 6.703, 4.21], [5.632, 6.006, 5.45], [3.398, 5.199, 1.321], [3.211, 3.323, 2.838], [5.046, 2.978, 9.535], [10.098, 7.904, 6.714], [0.984, 6.183, 8.031], [0.826, 0.669, 0.324], [6.087, 2.283, 6.606], [4.394, 7.319, 0.811], [2.447, 3.858, 7.774], [0.804, 2.776, 1.735], [9.239, 8.839, 4.205], [7.562, 1.658, 0.512], [2.818, 1.064, 2.227], [9.942, 8.017, 1.527], [9.597, 0.378, 2.136], [4.325, 4.172, 5.453], [2.948, 0.216, 8.936], [0.834, 1.922, 8.586], [9.561, 2.48, 10.389], [2.364, 7.214, 2.752], [6.011, 7.387, 7.701]], "Si": [[0.851, 7.76, 7.623], [8.311, 4.725, 4.463], [6.198, 4.127, 9.275], [4.491, 10.162, 9.051], [1.993, 5.157, 8.774], [4.945, 1.095, 6.456], [5.278, 10.092, 3.701]]}}, "run_times": ["melt and quench on the learned potential PET-MAD-S 1.6 (with VASP's single points, to correct its pressure), 6 runs (99 to 101 atoms): 6,199 to 8,592 s each on 4 vCPUs (AMD EPYC).", "r²SCAN+rVV10 relaxation in VASP, 6 runs (99 to 101 atoms): 254 to 431 s each on 16 vCPUs (AMD EPYC, Intel Xeon).", "r²SCAN response to a field in VASP, 4 runs (99 to 101 atoms): 436 to 1,701 s each on 16 vCPUs (AMD EPYC, Intel Xeon).", "r²SCAN+rVV10 force constants in VASP, 4 runs (99 to 101 atoms): 443 to 1,236 s each on 16 vCPUs (AMD EPYC, Intel Xeon).", "r²SCAN+rVV10 elastic constants in VASP, 6 runs (99 to 101 atoms): 552 to 971 s each on 16 vCPUs (AMD EPYC, Intel Xeon).", "HSE06 levels in VASP, 4 runs (99 to 101 atoms): 74 to 173 s each on 16 vCPUs (AMD EPYC, Intel Xeon).", "r²SCAN optical spectrum in VASP, 4 runs (99 to 101 atoms): 297 to 884 s each on 16 vCPUs (AMD EPYC, Intel Xeon).", "r²SCAN response to a field in VASP (again, by damped steps, as the Born charges had missed their sum rule) (101 atoms): 1,080 s on 16 vCPUs (Intel Xeon)."]}